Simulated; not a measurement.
{"formula": "Tl4TeBr2", "space_group": "I-42d", "property": "refractive index and optical absorption", "method": {"name": "r²SCAN with spin–orbit coupling, by independent particles, with the shift that would give HSE06's gap without the coupling, and without excitons, local fields or phonons", "program": "dft", "known_error": "In our tests it missed 15 measured gaps of compounds of Tl, Pb or Bi by 0.4 eV on average, mostly too low, and eight refractive indices were 4% too high."}, "notes": ["Each transition is smeared by 0.1 eV, which limits how well an onset is placed.", "In our tests on five halides of Tl or Pb, HSE06's gap with the coupling was 0.4 to 1.0 eV narrower than the measured one.", "The remaining notes are on the crystal's structure and ground state.", "Without spin–orbit coupling, the gap in r²SCAN+rVV10 of a halide of Tl or Pb is typically about 10% too narrow.", "With spin–orbit coupling a gap in r²SCAN+rVV10 is usually too narrow, so it needn't be nearer the real one than the gap without."], "structure": {"cell": {"a": 9.708, "c": 10.026}, "sites": [["Tl", "16e", 0.0736, 0.1732, 0.2999], ["Te", "4a", 0, 0, 0], ["Br", "8d", 0.3581, 0.25, 0.125]], "relaxed_in": "r²SCAN+rVV10", "starting_structure": "a calculated one from the Alexandria database"}, "values": {"refractive_index_at_long_wavelengths": 2.99, "electronic_permittivity": 8.96, "refractive_index_at_589_nm": 3.83, "refractive_index_at_589_nm_by_polarisation": {"across c": 3.93, "along c": 3.63}, "birefringence_at_long_wavelengths": 0.141, "birefringence_at_589_nm": 0.301, "abbe_number": null, "onset_of_direct_absorption_at_1_per_μm_eV": 1.51, "onset_above_band_gap_eV": 0.3, "onset_of_direct_absorption_at_10_per_μm_eV": 2.07, "direct_absorption_at_589_nm_per_μm": 11, "efficiency_of_an_ideal_solar_cell_0.5_μm_thick_by_direct_absorption_percent": 24.6}, "ground_state": {"method": "r²SCAN+rVV10", "program": "dft", "energy_above_hull_meV_per_atom": 27, "magnetic_order": "none"}, "notes_on_the_results": {"notes": ["Every transition is moved up by 0.18 eV, which without the coupling would make the least direct gap 1.65 eV, as in HSE06. The coupling narrows r²SCAN's least direct gap by 0.26 eV, to 1.21 eV, which the shift makes 1.39 eV. It narrows r²SCAN's band gap by 0.31 eV, and the same change turns the 1.51 eV in HSE06 into 1.21 eV.", "The polarisations' onsets lie close together: their spread, from where one reaches 1 per μm to where all do, is 0.06 eV.", "Up to 8 eV, the mean ε₂, smoothed by 0.1 eV, has a peak of 11 at 3.3 eV.", "Light of 589 nm lies above the direct gap, so the index there is the real part of a complex one, which we haven't tested and which can change fast with the wavelength. The mean index doesn't rise from 656 nm to 486, where it is 3.65 and 3.62, so it has no Abbe number.", "Sunlight (AM1.5G) offers 39.6 mA/cm² above the band gap of 1.21 eV, of which a film 500 nm thick on a mirror, with no reflection at its front, absorbs 29.5 by direct transitions. With only the radiative loss of a perfect absorber with that gap, a film's efficiency would be 24.6%.", "Without the coupling, by the same functional and shift, absorption would reach 1 per μm at 1.79 eV, which is 0.28 eV above its band gap of 1.51 eV; at 589 nm the absorption would be 4.1 per μm and the index 3.41; a film's efficiency would be 22.9%."]}, "run_times": {"this_property": ["r²SCAN single point, 2 runs (14 atoms): 13 s (3×3×3 k-mesh) and 27 s (5×5×5 k-mesh) on 4 vCPUs (Intel Xeon).", "r²SCAN single point with band energies (14 atoms, 3×3×3 k-mesh, bands at 37 k-points): 17 s on 16 vCPUs (Intel Xeon).", "r²SCAN single point with band energies, 3 runs (14 atoms, 3×3×3 k-mesh): from 16 s (bands at 4 k-points) to 44 s (bands at 30 k-points) on 4 vCPUs (Intel Xeon), summing to 79 s.", "HSE06 single point with band energies (14 atoms, 32 k-points, bands at 5 k-points): 52 s on 16 vCPUs (Intel Xeon).", "r²SCAN+SOC single point with band energies (14 atoms, 3×3×3 k-mesh, with a search for the band edges over many further k-points): 13 s on 16 vCPUs (AMD EPYC).", "r²SCAN+SOC single point with independent-particle optics (14 atoms, 3×3×3 k-mesh, 12×12×12 k-mesh for the optics, 326 bands): 13 min on 16 vCPUs (Intel Xeon).", "r²SCAN single point with independent-particle optics (14 atoms, 3×3×3 k-mesh, 12×12×12 k-mesh for the optics, 163 bands): 2.2 min on 16 vCPUs (Intel Xeon).", "r²SCAN single point with independent-particle optics (14 atoms, 32 k-points, 163 bands, k·p interpolation between the k-points): 55 s on 4 vCPUs (Intel Xeon).", "Together these used 4.6 vCPU-hours."]}}